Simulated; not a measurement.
{"formula": "V4Ga2C", "space_group": "Fd-3m", "property": "electric field gradients and quadrupole couplings", "method": {"name": "r²SCAN", "program": "dft", "known_error": "In our tests on 74 crystals, none a known magnet or with a U, 83 quadrupole couplings lay typically 10% from the measured ones, but small ones can be far off, and in four salts with nearly degenerate d orbitals Fe's Mössbauer splittings were mostly 1.6 to 3 times too large."}, "notes": ["The gradients are for atoms at rest. Vzz is the tensor's principal value of largest size. A coupling is the size of eQVzz/h, for the isotope's tabulated quadrupole moment Q (Stone, IAEA, INDC(NDS)-0833, 2021). A site's number counts its element's sites in the structure's order."], "caution": "Some of these results are doubtful; see the notes after them.", "values": {"sites": {"V1": {"Vzz_1e21_V_per_m2": 5.63, "asymmetry": 0.1, "isotope": "51V", "quadrupole_coupling_size_MHz": 7.08, "highest_NQR_line_MHz": 1.52}, "V2": {"Vzz_1e21_V_per_m2": 4.01, "asymmetry": 0.16, "isotope": "51V", "quadrupole_coupling_size_MHz": 5.04, "highest_NQR_line_MHz": 1.08}, "Ga": {"Vzz_1e21_V_per_m2": 5.34, "asymmetry": 0.05, "Vzz_axis": "along ⟨111⟩", "isotope": "69Ga", "quadrupole_coupling_size_MHz": 22.1, "highest_NQR_line_MHz": 11.0}, "C": {"Vzz_1e21_V_per_m2": -0.32, "asymmetry": 0.06}}}, "structure": {"origin_choice": 2, "cell": {"a": 11.144}, "sites": [["V", "16c", 0, 0, 0], ["V", "48f", 0.4289, 0.125, 0.125], ["Ga", "32e", 0.2181, 0.2181, 0.2181], ["C", "16d", 0.5, 0.5, 0.5]], "relaxed_in": "r²SCAN", "starting_structure": "a calculated one from the Alexandria database"}, "ground_state": {"method": "r²SCAN", "program": "dft", "energy_above_hull_meV_per_atom": 93, "magnetic_order": "antiferromagnetic"}, "notes_on_the_results": {"notes": ["Among the atoms of Ga, Vzz lies along 8 different directions.", "By Löwdin's projections, Ga's p orbital along the axis of Vzz holds 0.79 electrons, and the two across it 0.92 each on average. These counts move charge from anions to cations, so they compare only between sites with like neighbours, and to about 0.03 electron. In our tests an imbalance of under 0.2 electron followed the gradient poorly.", "At V1, V2 and C, a coarser mesh of k-points may change the gradient by up to a quarter, or by 0.04 × 10²¹ V/m² where it is small.", "The gradients are those of the magnetic state, whose order, uneven filling of the orbitals or slight distortion can give a site a gradient or an asymmetry that the structure's symmetry forbids. Where it makes a site's atoms differ, the largest is given. Vzz runs from +3.86 to +5.34 at Ga and from +3.64 to +4.01 at V2. An NQR line leaves out the hyperfine field of that order, which would split it.", "The remaining notes are on the crystal's structure and ground state.", "DFT often gives a metal weak moments that the real one lacks, so this one's may not be real.", "In its magnetic order, a distortion shifts atoms by up to 0.05 Å, which is averaged out in the structure that is given."]}, "run_times": {"this_property": ["r²SCAN single point with electric field gradients, 2 runs (56 atoms, spin-polarised): 9.9 min (72 k-points) and 13 min (150 k-points) on 16 vCPUs.", "r²SCAN single point (56 atoms, 216 k-points, spin-polarised): 15 min on 16 vCPUs (AMD EPYC).", "Together these used 10 vCPU-hours."]}}